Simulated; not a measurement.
{"material": "amorphous SiO₂/largely crystalline HfO₂ with an oxide layer of 75% Ho and 25% Ge", "family": "dipole layers between amorphous silica and largely crystalline hafnia", "design": {"dopant": "Ho", "codopant": "Ge", "share": 25}, "added_cations_1e14_per_cm2": {"Ge": 1.81, "Ho": 5.44}, "method": "Learned potentials made this structure. NEP89 quenched the two films, and PET-MAD relaxed them, and then, with every mass set to 25 u, melted the middle of the stack at 5000 K, held it at 3200 K for 4.5 ps, cooled it to 1400 K in 9 ps and then to 100 K, and relaxed it. r²SCAN in our DFT code at 500 eV (PAW, Γ point, dipole correction) then relaxed it for up to 12 steps, towards 0.12 eV/Å. Atoms tagged 0 stayed where the potentials put them, and those tagged 2 moved as one body. The undoped stacks' and crystalline oxides' values were calculated beforehand in our DFT code, with the same PAW files. A threshold shift is the vacuum step of a blank, which is the same stack with a layer of HfO₂, less this stack's. The learned potential is poor for open 4f shells, so it melted Y in place of Ho, and only the DFT relaxation tells the two apart. There Ho is trivalent, with its 4f electrons held in the core, so their levels are left out of the gap.", "check_against_measurements": "This method missed its check: for six elements, differences between mean shifts were 0.32 V off, where 0.25 was allowed and predicting no change gives 0.44. That supports a large change's direction, and not its size. The other quantities are unchecked. No measured shift was compared for Ge. No measured shift was compared for Ho.", "limits": "There is no silicon channel, gate metal or fixed charge, and the layer was put at the interface by hand. The potentials have no explicit long-range electrostatics. PET-MAD's energies favour large dipoles more than r²SCAN's do, so it probably exaggerates differences between layers. The slab's free faces can set its gap. The melt's height is fixed by an assumed volume for each oxide, which the added thickness mostly repeats.", "note": "This is one small glass. Its step scatters from glass to glass by 0.6 to 1.2 V, depending on the layer, so only the mean of many is a prediction. A state's shares are as our DFT code divides it among the atoms, and another division would give other shares.", "caution": "Some of these results are doubtful; see the notes after them.", "zero_of_the_shifts": "The blank only adds HfO₂ to HfO₂, which should shift nothing, yet its vacuum step lies 0.26 ± 0.05 V from that of the stack with no layer, for an unknown cause. So the zero of these shifts is unsure by about that much, and those from the blank were mostly more negative than the measured ones.", "threshold_shift_of_all_cells_V": {"mean": -0.332, "standard_error": 0.077, "cells": 127, "mean_from_the_stack_with_no_layer": -0.067}, "r2SCAN": {"vacuum_step_hafnia_less_silica_eV": -1.549, "slab_gap_eV": 3.897, "highest_filled_state_shares": {"O": 0.96, "Si": 0.02, "Hf": 0.0, "Ho": 0.02, "Ge": 0.0}, "lowest_empty_state_shares": {"O": 0.4, "Si": 0.0, "Hf": 0.6, "Ho": 0.0, "Ge": 0.0}, "threshold_shift_V": 0.253, "largest_force_left_eV_per_angstrom": 0.058, "dopants": {"Ge": {"effective_coordination_number": 3.96, "oxygen_bond_angstrom": 1.767, "share_of_its_oxygens_on_Si": 0.5, "share_of_its_oxygens_on_Hf": 0.38}, "Ho": {"effective_coordination_number": 5.18, "oxygen_bond_angstrom": 2.24, "share_of_its_oxygens_on_Si": 0.65, "share_of_its_oxygens_on_Hf": 0.35}}, "Si_O_Si_bridges": 39, "oxygens_on_one_Si": 18, "O_O_bonds": 0}, "structure_from_the_learned_potentials": {"cell_angstrom": [10.5, 10.5, 29.0], "elements": "O O Si O O O O Si O O O Si O O O Si O Si Si O O O O O O O Si O Si Si O O O Si O O Si O Si O Si O O O O Si O O Si O Si O O O O Si O O Si O O Si Si O O Si Si O Si Si O O O O Hf O O O O O O O O O Hf Hf O Hf Hf O O Hf O Hf O O O Hf O Hf Hf O O O O O O Hf Hf O O O Hf Hf O O Hf O Hf O O Hf O O O Hf O O O O Hf Hf O Hf O O O Hf O O O O Hf Hf O Ho Ho O O Ho O O O Ge O O O O Ho O O Ho Ge O Ho", "tags": "100010011000011001001011001001101010111110011001111100111000010011110011221211122212221211122112112121212221221112121211222212211112221121112121111111111111111111111", "positions_angstrom": [[6.209, 8.902, 9.814], [10.329, 9.98, 5.379], [3.38, 1.358, 6.082], [6.757, 5.049, 8.276], [1.03, 8.924, 9.494], [6.169, 8.656, 5.578], [4.841, 9.188, 7.761], [6.086, 6.688, 15.357], [4.184, 3.641, 12.582], [3.032, 5.545, 5.153], [8.821, 7.913, 5.454], [7.364, 7.682, 6.122], [7.902, 3.769, 6.307], [7.871, 7.138, 10.472], [3.121, 2.265, 10.393], [0.332, 0.782, 6.197], [10.494, 8.426, 7.487], [4.114, 2.097, 9.134], [10.331, 9.633, 8.576], [9.469, 2.91, 8.303], [9.471, 5.665, 9.538], [4.723, 3.605, 8.903], [5.532, 6.352, 9.719], [5.126, 0.834, 9.472], [10.488, 4.592, 6.598], [1.016, 7.548, 5.188], [9.893, 4.054, 9.461], [3.54, 8.05, 5.816], [9.413, 3.357, 6.742], [1.61, 5.909, 11.971], [7.826, 10.179, 13.874], [0.295, 0.471, 7.8], [9.287, 3.406, 10.804], [10.304, 8.426, 5.857], [2.154, 7.31, 11.254], [1.853, 0.997, 5.761], [2.179, 8.797, 10.621], [6.667, 3.975, 10.668], [2.865, 3.164, 11.769], [6.69, 2.646, 16.19], [8.436, 1.042, 13.236], [9.912, 2.078, 5.875], [6.963, 6.157, 5.818], [7.795, 9.968, 18.138], [0.942, 4.353, 9.026], [3.625, 4.202, 5.92], [1.872, 6.428, 7.319], [5.969, 5.041, 15.458], [6.77, 7.462, 9.309], [3.612, 9.262, 10.115], [5.807, 4.702, 9.516], [9.855, 0.524, 12.515], [3.558, 1.579, 7.689], [3.666, 2.724, 5.23], [7.61, 1.862, 12.101], [4.935, 9.732, 9.289], [2.182, 5.937, 13.482], [4.324, 0.111, 5.615], [2.386, 6.914, 5.835], [5.187, 4.408, 6.287], [7.48, 7.823, 7.721], [7.86, 3.431, 11.656], [4.714, 9.126, 6.159], [2.556, 3.998, 7.143], [1.487, 9.912, 11.646], [9.384, 6.678, 10.85], [3.915, 10.327, 15.688], [8.782, 1.938, 14.538], [6.7, 4.818, 6.664], [1.29, 4.928, 7.555], [7.967, 4.338, 12.951], [9.335, 10.07, 9.782], [6.321, 5.708, 23.782], [1.071, 8.462, 22.022], [3.007, 2.574, 17.542], [1.062, 5.735, 21.83], [0.717, 7.59, 18.844], [10.019, 4.192, 16.215], [8.363, 1.945, 17.982], [4.574, 8.464, 22.01], [4.573, 0.489, 21.825], [6.321, 0.458, 23.778], [2.991, 1.19, 16.006], [2.818, 5.71, 23.776], [9.823, 9.582, 22.319], [8.069, 1.745, 23.415], [0.714, 9.017, 14.119], [8.07, 6.994, 23.412], [1.066, 0.847, 19.652], [2.907, 1.759, 19.526], [2.781, 4.588, 20.269], [4.571, 1.747, 23.408], [4.569, 3.213, 22.019], [4.656, 0.582, 19.673], [4.519, 4.153, 18.11], [9.82, 8.147, 23.847], [4.785, 1.622, 17.893], [8.107, 0.766, 19.73], [6.318, 8.15, 23.834], [6.384, 8.468, 18.452], [4.57, 6.999, 23.403], [9.754, 9.899, 20.051], [6.318, 2.9, 23.843], [5.491, 10.355, 15.902], [1.066, 3.21, 22.019], [9.818, 5.705, 23.782], [8.076, 8.459, 22.022], [9.736, 8.89, 18.155], [9.816, 4.329, 22.312], [9.817, 2.898, 23.84], [3.124, 6.85, 19.121], [9.826, 4.853, 20.033], [7.877, 5.768, 19.683], [2.817, 4.33, 22.312], [9.87, 2.025, 19.987], [2.824, 8.149, 23.833], [2.59, 8.694, 18.414], [9.824, 0.457, 23.791], [9.834, 3.349, 18.372], [1.086, 4.732, 18.136], [2.818, 2.899, 23.839], [2.824, 9.582, 22.308], [8.076, 0.484, 21.834], [4.572, 5.734, 21.826], [8.388, 7.464, 18.756], [1.069, 1.746, 23.411], [2.825, 0.458, 23.776], [3.123, 9.055, 16.482], [7.565, 6.904, 14.7], [6.414, 9.807, 20.235], [6.324, 3.069, 18.081], [6.32, 4.331, 22.313], [8.067, 3.206, 22.019], [1.067, 6.996, 23.411], [0.984, 2.181, 17.959], [6.046, 6.876, 19.62], [8.068, 5.734, 21.83], [1.268, 5.887, 19.723], [6.061, 7.457, 16.797], [2.681, 9.797, 20.166], [1.066, 0.487, 21.83], [2.525, 4.009, 15.974], [6.327, 9.582, 22.308], [4.528, 5.456, 19.665], [3.396, 9.972, 14.165], [2.492, 7.879, 14.625], [7.527, 0.57, 16.06], [2.15, 4.573, 11.271], [9.27, 9.225, 16.264], [1.536, 0.572, 13.854], [7.965, 4.498, 18.133], [1.288, 6.668, 16.056], [6.312, 4.448, 20.172], [1.086, 5.0, 16.353], [4.57, 9.382, 18.552], [1.911, 2.314, 12.735], [10.446, 5.908, 11.858], [1.021, 10.017, 18.112], [7.998, 4.089, 15.069], [4.649, 6.941, 14.566], [9.693, 8.161, 11.718], [9.122, 8.411, 14.304], [10.206, 9.791, 11.321], [6.371, 1.827, 19.769], [4.012, 4.752, 14.363]]}, "structure_after_r2SCAN": {"cell_angstrom": [10.5, 10.5, 29.0], "elements": "O O Si O O O O Si O O O Si O O O Si O Si Si O O O O O O O Si O Si Si O O O Si O O Si O Si O Si O O O O Si O O Si O Si O O O O Si O O Si O O Si Si O O Si Si O Si Si O O O O Hf O O O O O O O O O Hf Hf O Hf Hf O O Hf O Hf O O O Hf O Hf Hf O O O O O O Hf Hf O O O Hf Hf O O Hf O Hf O O Hf O O O Hf O O O O Hf Hf O Hf O O O Hf O O O O Hf Hf O Ho Ho O O Ho O O O Ge O O O O Ho O O Ho Ge O Ho", "tags": "100010011000011001001011001001101010111110011001111100111000010011110011221211122212221211122112112121212221221112121211222212211112221121112121111111111111111111111", "positions_angstrom": [[6.194, 8.915, 9.819], [10.329, 9.98, 5.379], [3.38, 1.358, 6.082], [6.757, 5.049, 8.276], [1.042, 8.92, 9.462], [6.169, 8.656, 5.578], [4.841, 9.188, 7.761], [5.727, 6.753, 15.18], [4.05, 3.572, 12.636], [3.032, 5.545, 5.153], [8.821, 7.913, 5.454], [7.364, 7.682, 6.122], [7.902, 3.769, 6.307], [7.757, 7.039, 10.437], [3.09, 2.265, 10.364], [0.332, 0.782, 6.197], [10.494, 8.426, 7.487], [4.111, 2.103, 9.129], [10.331, 9.633, 8.576], [9.469, 2.91, 8.303], [9.427, 5.72, 9.374], [4.723, 3.605, 8.903], [5.415, 6.402, 9.588], [5.127, 0.847, 9.467], [10.488, 4.592, 6.598], [1.016, 7.548, 5.188], [9.848, 4.105, 9.411], [3.54, 8.05, 5.816], [9.413, 3.357, 6.742], [1.551, 5.915, 11.875], [7.533, 10.193, 13.658], [0.295, 0.471, 7.8], [9.19, 3.518, 10.756], [10.304, 8.426, 5.857], [2.12, 7.394, 11.335], [1.853, 0.997, 5.761], [2.141, 8.859, 10.628], [6.558, 4.106, 10.684], [2.778, 3.166, 11.72], [6.194, 2.624, 15.944], [8.194, 1.065, 13.105], [9.912, 2.078, 5.875], [6.963, 6.157, 5.818], [7.328, 10.047, 17.93], [0.917, 4.37, 9.026], [3.625, 4.202, 5.92], [1.872, 6.428, 7.319], [5.661, 5.108, 15.355], [6.707, 7.471, 9.267], [3.585, 9.313, 10.134], [5.741, 4.761, 9.476], [9.654, 0.575, 12.434], [3.558, 1.579, 7.689], [3.666, 2.724, 5.23], [7.456, 1.944, 11.963], [4.919, 9.746, 9.292], [1.956, 5.877, 13.43], [4.324, 0.111, 5.615], [2.386, 6.914, 5.835], [5.187, 4.408, 6.287], [7.48, 7.823, 7.721], [7.768, 3.519, 11.598], [4.714, 9.126, 6.159], [2.556, 3.998, 7.143], [1.37, 9.975, 11.607], [9.312, 6.68, 10.722], [3.521, 10.309, 15.531], [8.423, 1.928, 14.451], [6.7, 4.818, 6.664], [1.29, 4.928, 7.555], [7.898, 4.399, 12.908], [9.305, 10.054, 9.75], [5.805, 5.81, 23.56], [0.555, 8.564, 21.8], [2.526, 2.612, 17.338], [0.546, 5.836, 21.608], [0.228, 7.67, 18.634], [9.563, 4.208, 16.018], [7.881, 2.018, 17.745], [4.059, 8.566, 21.788], [4.057, 0.591, 21.603], [5.805, 0.56, 23.556], [2.557, 1.171, 15.811], [2.302, 5.811, 23.554], [9.307, 9.684, 22.097], [7.553, 1.847, 23.193], [0.371, 9.098, 13.959], [7.554, 7.096, 23.19], [0.57, 0.92, 19.439], [2.421, 1.826, 19.313], [2.273, 4.664, 20.045], [4.055, 1.848, 23.187], [4.053, 3.314, 21.798], [4.176, 0.663, 19.46], [4.023, 4.211, 17.871], [9.304, 8.248, 23.625], [4.298, 1.674, 17.681], [7.616, 0.858, 19.51], [5.802, 8.251, 23.612], [5.901, 8.558, 18.245], [4.054, 7.101, 23.182], [9.262, 9.986, 19.844], [5.802, 3.001, 23.621], [5.088, 10.342, 15.797], [0.55, 3.312, 21.797], [9.302, 5.807, 23.56], [7.56, 8.561, 21.8], [9.249, 8.954, 17.973], [9.3, 4.43, 22.09], [9.301, 2.999, 23.618], [2.616, 6.907, 18.885], [9.319, 4.925, 19.814], [7.361, 5.832, 19.453], [2.301, 4.432, 22.09], [9.367, 2.107, 19.775], [2.308, 8.25, 23.611], [2.097, 8.765, 18.222], [9.308, 0.558, 23.569], [9.346, 3.426, 18.167], [0.574, 4.836, 17.91], [2.302, 3.0, 23.617], [2.308, 9.683, 22.086], [7.56, 0.585, 21.612], [4.056, 5.836, 21.605], [7.898, 7.545, 18.59], [0.553, 1.847, 23.189], [2.309, 0.559, 23.554], [2.691, 9.041, 16.292], [7.178, 7.017, 14.51], [5.924, 9.904, 20.017], [5.839, 3.118, 17.814], [5.804, 4.432, 22.092], [7.551, 3.307, 21.797], [0.551, 7.098, 23.189], [0.503, 2.261, 17.767], [5.534, 6.941, 19.375], [7.552, 5.835, 21.608], [0.766, 5.965, 19.504], [5.669, 7.533, 16.61], [2.166, 9.878, 19.958], [0.55, 0.589, 21.608], [2.061, 4.057, 15.809], [5.811, 9.683, 22.086], [4.022, 5.519, 19.433], [3.067, 9.954, 13.995], [2.107, 7.892, 14.424], [7.115, 0.579, 15.857], [2.212, 4.636, 11.175], [8.818, 9.28, 16.077], [1.276, 0.643, 13.748], [7.47, 4.565, 17.896], [0.724, 6.718, 15.752], [5.798, 4.53, 19.953], [0.609, 5.056, 16.12], [4.07, 9.449, 18.378], [1.711, 2.362, 12.608], [10.416, 5.906, 11.663], [0.536, 10.096, 17.898], [7.614, 4.059, 14.957], [4.272, 6.948, 14.428], [9.572, 8.144, 11.613], [8.783, 8.436, 14.157], [10.097, 9.789, 11.328], [5.889, 1.918, 19.534], [3.706, 4.749, 14.334]]}, "notes_on_the_results": {"known_limit": "Where our DFT code holds a lanthanide's 4f shell in the core, it uses pslibrary's PAW files with an added f projector. That projector was set by agreement with VASP, so a repeat in VASP isn't wholly independent. "}, "run_times": ["melt and quench of 2 cells with the learned potential PET-MAD, 64 runs (165 atoms): 2,125 to 6,753 s each on 4 vCPUs (AMD EPYC, Intel Xeon).", "r²SCAN relaxation in our DFT code, 128 runs (165 atoms): 125 to 867 s each on 16 vCPUs (AMD EPYC, Intel Xeon).", "HSE06 single point in our DFT code, 4 runs (165 atoms): 452 to 1,089 s each on 16 vCPUs (AMD EPYC, Intel Xeon)."]}